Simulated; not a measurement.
{"material": "amorphous SiO₂/largely crystalline HfO₂ with an oxide layer of 75% Zr and 25% Ti", "family": "dipole layers between amorphous silica and largely crystalline hafnia", "design": {"dopant": "Zr", "codopant": "Ti", "share": 25}, "added_cations_1e14_per_cm2": {"Ti": 1.81, "Zr": 5.44}, "method": "Learned potentials made this structure. NEP89 quenched the two films, and PET-MAD relaxed them, and then, with every mass set to 25 u, melted the middle of the stack at 5000 K, held it at 3200 K for 4.5 ps, cooled it to 1400 K in 9 ps and then to 100 K, and relaxed it. r²SCAN at 500 eV (PAW, Γ point, dipole correction) then relaxed it for up to 12 steps, towards 0.12 eV/Å. Atoms tagged 0 stayed where the potentials put them, and those tagged 2 moved as one body. The undoped stacks' and crystalline oxides' values were calculated beforehand in the DFT code, with the same PAW files. A threshold shift is the vacuum step of a blank, which is the same stack with a layer of HfO₂, less this stack's.", "check_against_measurements": "This method missed its check: for six elements, differences between mean shifts were 0.32 V off, where 0.25 was allowed and predicting no change gives 0.44. That supports a large change's direction, and not its size. The other quantities are unchecked. Measured with Ti alone, in other stacks: about +0.25 V for 1 nm of its oxide (Maeng et al., Applied Physics Letters 96, 082905, 2010). No measured shift was compared for Zr.", "limits": "There is no silicon channel, gate metal or fixed charge, and the layer was put at the interface by hand. The potentials have no explicit long-range electrostatics. PET-MAD's energies favour large dipoles more than r²SCAN's do, so it probably exaggerates differences between layers. The slab's free faces can set its gap. The melt's height is fixed by an assumed volume for each oxide, which the added thickness mostly repeats.", "note": "This is one small glass. Its step scatters from glass to glass by 0.6 to 1.2 V, depending on the layer, so only the mean of many is a prediction. A state's shares are as the DFT code divides it among the atoms, and another division would give other shares.", "zero_of_the_shifts": "The blank only adds HfO₂ to HfO₂, which should shift nothing, yet its vacuum step lies 0.26 ± 0.05 V from that of the stack with no layer, for an unknown cause. So the zero of these shifts is unsure by about that much, and those from the blank were mostly more negative than the measured ones. This layer's mean shift is negative from the blank and positive from the stack with no layer, so the calculation doesn't show which way it moves a threshold.", "threshold_shift_of_all_cells_V": {"mean": -0.047, "standard_error": 0.061, "cells": 127, "mean_from_the_stack_with_no_layer": 0.218}, "r2SCAN": {"vacuum_step_hafnia_less_silica_eV": -2.195, "slab_gap_eV": 3.685, "highest_filled_state_shares": {"O": 0.96, "Si": 0.01, "Hf": 0.01, "Zr": 0.01, "Ti": 0.0}, "lowest_empty_state_shares": {"O": 0.39, "Si": 0.0, "Hf": 0.6, "Zr": 0.0, "Ti": 0.0}, "threshold_shift_V": 0.52, "largest_force_left_eV_per_angstrom": 0.096, "dopants": {"Ti": {"effective_coordination_number": 4.39, "oxygen_bond_angstrom": 1.873, "share_of_its_oxygens_on_Si": 0.11, "share_of_its_oxygens_on_Hf": 0.56}, "Zr": {"effective_coordination_number": 4.94, "oxygen_bond_angstrom": 2.067, "share_of_its_oxygens_on_Si": 0.26, "share_of_its_oxygens_on_Hf": 0.59}}, "Si_O_Si_bridges": 42, "oxygens_on_one_Si": 12, "O_O_bonds": 0}, "structure_from_the_learned_potentials": {"cell_angstrom": [10.5, 10.5, 29.0], "elements": "O O O Si O O O Si Si Si O O O O Si O O O O O O O O O O Si Si O O O Si Si O Si O O Si O O O Si Si Si O Si O O Si O O O O O O O O Si O Si O O Si Si O Si O Si Si O Si O O O Hf O O Hf O O Hf O O O Hf O O Hf Hf Hf O O Hf Hf O O O Hf Hf O O O O O O O Hf O Hf Hf Hf O O O O O O O Hf O O Hf O O Hf O Hf O O O Hf Hf O Hf O O O O O O O O Hf Hf O O Zr O O Zr O Zr O O Ti O O O O O Zr O Ti Zr O O O Zr O", "tags": "100111011010110110000010100110101110001000001010011100100010110000110111221221111112122221112211212222122111121212221111221121111111212112222121111111111111111111111111", "positions_angstrom": [[6.348, 1.323, 11.445], [8.244, 7.063, 5.022], [1.873, 1.411, 6.841], [3.666, 5.48, 10.831], [3.381, 5.923, 12.338], [2.495, 6.215, 9.964], [1.326, 9.439, 7.11], [6.72, 5.554, 10.82], [9.775, 2.674, 9.442], [7.905, 9.722, 8.318], [7.03, 4.011, 11.398], [9.821, 8.393, 6.3], [7.056, 6.486, 12.076], [1.226, 2.841, 12.785], [4.308, 3.884, 6.231], [1.614, 0.408, 14.581], [5.968, 2.918, 9.409], [9.495, 9.501, 8.647], [7.973, 9.884, 5.107], [5.726, 4.216, 5.507], [7.394, 2.097, 5.374], [3.8, 10.243, 7.336], [6.431, 9.561, 12.416], [7.485, 3.846, 7.424], [7.476, 5.77, 9.376], [7.238, 3.66, 5.811], [0.405, 1.994, 6.591], [0.508, 2.305, 10.385], [7.992, 4.899, 14.423], [1.698, 5.361, 7.577], [3.035, 9.999, 10.894], [2.68, 9.256, 7.958], [0.607, 5.98, 12.876], [3.006, 0.699, 15.385], [8.408, 2.059, 10.082], [7.784, 0.582, 7.437], [1.443, 4.853, 6.047], [3.001, 4.612, 5.536], [2.154, 8.035, 18.283], [8.394, 4.509, 5.032], [8.338, 4.94, 8.282], [3.43, 1.327, 7.231], [1.965, 6.646, 8.516], [0.536, 7.417, 8.574], [6.152, 10.22, 10.971], [4.382, 4.26, 7.834], [9.476, 4.244, 9.227], [0.031, 8.687, 7.703], [7.431, 8.528, 7.279], [2.314, 9.671, 9.478], [4.622, 9.974, 10.565], [3.623, 3.892, 10.411], [0.649, 3.451, 5.954], [0.347, 5.81, 5.244], [7.072, 9.817, 9.7], [4.195, 2.248, 6.144], [9.213, 5.822, 5.559], [9.158, 5.789, 7.186], [6.974, 2.59, 10.61], [9.852, 1.128, 5.71], [2.606, 8.886, 11.974], [1.196, 1.662, 11.695], [8.248, 0.815, 5.883], [3.086, 7.684, 7.898], [8.273, 8.459, 5.864], [10.147, 2.132, 7.986], [9.852, 7.983, 14.995], [4.43, 3.294, 9.138], [3.798, 1.894, 8.703], [0.317, 10.367, 13.784], [8.355, 7.898, 14.41], [5.179, 5.86, 10.401], [9.258, 1.041, 21.702], [5.335, 9.878, 22.403], [7.164, 6.348, 16.236], [4.061, 2.735, 23.6], [5.534, 6.198, 22.09], [7.633, 0.92, 17.255], [9.607, 7.904, 21.329], [3.838, 4.384, 19.515], [2.508, 4.479, 17.831], [7.355, 6.967, 21.022], [8.045, 5.648, 18.54], [2.954, 7.761, 23.347], [7.74, 3.436, 16.588], [1.166, 4.411, 21.907], [5.428, 2.665, 22.06], [7.888, 0.998, 23.238], [0.496, 6.407, 21.89], [9.483, 0.469, 14.468], [10.38, 4.45, 17.772], [6.324, 2.524, 17.997], [2.714, 4.414, 23.21], [3.515, 9.716, 23.795], [9.108, 3.934, 21.497], [2.472, 6.12, 19.965], [0.096, 2.609, 22.167], [3.829, 0.924, 19.58], [6.133, 8.146, 22.892], [6.983, 5.986, 23.587], [3.92, 4.318, 21.564], [6.448, 4.384, 21.683], [5.118, 7.753, 14.55], [8.848, 9.519, 23.2], [1.26, 8.356, 22.437], [1.168, 6.089, 18.411], [2.711, 2.676, 19.583], [2.078, 7.275, 13.019], [9.202, 4.0, 19.501], [8.109, 7.62, 22.762], [3.377, 9.806, 16.156], [9.257, 2.668, 23.72], [2.086, 0.398, 18.678], [1.583, 2.744, 23.772], [1.684, 6.17, 23.651], [1.238, 0.752, 22.232], [5.322, 4.407, 18.046], [8.773, 7.402, 19.466], [9.977, 3.45, 15.354], [10.332, 5.854, 20.006], [10.345, 9.848, 21.638], [3.988, 7.788, 21.688], [5.176, 0.773, 18.092], [6.058, 6.413, 17.853], [6.272, 0.055, 23.978], [6.409, 9.817, 17.425], [5.055, 6.296, 19.788], [5.37, 4.819, 14.509], [7.379, 8.308, 18.377], [3.772, 7.878, 19.541], [8.895, 5.175, 16.332], [6.386, 9.806, 15.511], [8.02, 4.312, 23.085], [4.935, 8.245, 17.8], [6.551, 0.937, 21.673], [7.75, 2.798, 19.264], [0.169, 2.658, 19.807], [6.782, 2.751, 23.568], [9.413, 6.044, 23.098], [3.938, 0.939, 21.724], [4.139, 6.026, 23.609], [9.048, 1.688, 15.93], [2.813, 1.134, 23.371], [4.284, 6.221, 16.675], [2.744, 2.014, 16.384], [3.925, 4.283, 16.019], [4.578, 9.611, 20.165], [2.639, 1.011, 11.347], [0.619, 9.514, 17.896], [7.258, 1.96, 14.263], [6.056, 0.358, 13.917], [2.449, 7.466, 14.945], [10.171, 9.052, 16.182], [6.692, 3.598, 14.901], [0.326, 0.399, 12.257], [10.218, 7.449, 18.069], [4.2, 0.923, 14.274], [0.281, 8.688, 13.759], [5.126, 2.616, 19.884], [6.809, 6.683, 14.05], [10.114, 9.608, 19.628], [3.907, 7.97, 15.825], [0.71, 4.331, 13.94], [10.236, 6.439, 15.475], [5.377, 2.814, 16.069], [2.352, 4.538, 14.904], [1.35, 2.462, 18.076], [10.495, 1.135, 17.228]]}, "structure_after_r2SCAN": {"cell_angstrom": [10.5, 10.5, 29.0], "elements": "O O O Si O O O Si Si Si O O O O Si O O O O O O O O O O Si Si O O O Si Si O Si O O Si O O O Si Si Si O Si O O Si O O O O O O O O Si O Si O O Si Si O Si O Si Si O Si O O O Hf O O Hf O O Hf O O O Hf O O Hf Hf Hf O O Hf Hf O O O Hf Hf O O O O O O O Hf O Hf Hf Hf O O O O O O O Hf O O Hf O O Hf O Hf O O O Hf Hf O Hf O O O O O O O O Hf Hf O O Zr O O Zr O Zr O O Ti O O O O O Zr O Ti Zr O O O Zr O", "tags": "100111011010110110000010100110101110001000001010011100100010110000110111221221111112122221112211212222122111121212221111221121111111212112222121111111111111111111111111", "positions_angstrom": [[6.425, 1.347, 11.485], [8.244, 7.063, 5.022], [1.873, 1.411, 6.841], [3.714, 5.503, 10.817], [3.461, 5.948, 12.331], [2.524, 6.215, 9.959], [1.326, 9.439, 7.11], [6.763, 5.588, 10.817], [9.806, 2.698, 9.436], [7.905, 9.722, 8.318], [7.044, 4.04, 11.394], [9.821, 8.393, 6.3], [7.174, 6.524, 12.048], [1.414, 2.919, 12.701], [4.308, 3.884, 6.231], [1.876, 0.525, 14.502], [5.985, 2.89, 9.416], [9.495, 9.501, 8.647], [7.973, 9.884, 5.107], [5.726, 4.216, 5.507], [7.394, 2.097, 5.374], [3.8, 10.243, 7.336], [6.56, 9.582, 12.426], [7.485, 3.846, 7.424], [7.494, 5.791, 9.367], [7.238, 3.66, 5.811], [0.405, 1.994, 6.591], [0.568, 2.353, 10.352], [8.285, 4.993, 14.381], [1.698, 5.361, 7.577], [3.127, 10.047, 10.867], [2.68, 9.256, 7.958], [0.768, 6.084, 12.914], [3.253, 0.786, 15.347], [8.449, 2.089, 10.105], [7.784, 0.582, 7.437], [1.443, 4.853, 6.047], [3.001, 4.612, 5.536], [2.512, 8.122, 18.224], [8.394, 4.509, 5.032], [8.338, 4.94, 8.282], [3.43, 1.327, 7.231], [1.965, 6.646, 8.516], [0.536, 7.417, 8.574], [6.229, 10.242, 10.994], [4.382, 4.26, 7.834], [9.487, 4.262, 9.228], [0.031, 8.687, 7.703], [7.431, 8.528, 7.279], [2.362, 9.675, 9.489], [4.712, 10.003, 10.56], [3.681, 3.913, 10.416], [0.649, 3.451, 5.954], [0.347, 5.81, 5.244], [7.124, 9.831, 9.718], [4.195, 2.248, 6.144], [9.213, 5.822, 5.559], [9.158, 5.789, 7.186], [7.008, 2.614, 10.614], [9.852, 1.128, 5.71], [2.743, 8.965, 11.992], [1.323, 1.729, 11.628], [8.248, 0.815, 5.883], [3.086, 7.684, 7.898], [8.273, 8.459, 5.864], [10.147, 2.132, 7.986], [10.086, 8.107, 15.01], [4.45, 3.286, 9.133], [3.798, 1.894, 8.703], [0.557, 10.461, 13.761], [8.604, 8.02, 14.385], [5.225, 5.911, 10.407], [9.61, 1.146, 21.659], [5.686, 9.982, 22.36], [7.457, 6.425, 16.194], [4.412, 2.84, 23.557], [5.886, 6.303, 22.047], [7.95, 1.018, 17.212], [9.955, 8.014, 21.278], [4.184, 4.486, 19.476], [2.847, 4.589, 17.806], [7.7, 7.056, 20.989], [8.391, 5.748, 18.485], [3.306, 7.865, 23.304], [8.031, 3.524, 16.526], [1.518, 4.516, 21.864], [5.78, 2.77, 22.017], [8.24, 1.103, 23.195], [0.848, 6.512, 21.847], [9.732, 0.552, 14.466], [10.714, 4.54, 17.736], [6.647, 2.624, 17.951], [3.066, 4.518, 23.167], [3.867, 9.82, 23.752], [9.45, 4.031, 21.457], [2.791, 6.241, 19.956], [0.447, 2.714, 22.124], [4.173, 1.024, 19.538], [6.485, 8.251, 22.849], [7.334, 6.09, 23.544], [4.272, 4.423, 21.522], [6.8, 4.488, 21.64], [5.374, 7.837, 14.553], [9.2, 9.624, 23.158], [1.611, 8.46, 22.394], [1.501, 6.191, 18.39], [3.071, 2.78, 19.531], [2.249, 7.362, 13.047], [9.553, 4.088, 19.465], [8.461, 7.724, 22.719], [3.564, 9.893, 16.141], [9.608, 2.773, 23.677], [2.432, 0.501, 18.658], [1.935, 2.848, 23.729], [2.036, 6.274, 23.608], [1.59, 0.857, 22.189], [5.672, 4.515, 18.026], [9.104, 7.482, 19.425], [10.273, 3.554, 15.329], [10.658, 5.941, 19.976], [10.697, 9.953, 21.596], [4.339, 7.893, 21.646], [5.5, 0.869, 18.041], [6.383, 6.513, 17.817], [6.623, 0.16, 23.935], [6.742, 9.915, 17.401], [5.382, 6.407, 19.75], [5.663, 4.951, 14.486], [7.714, 8.402, 18.359], [4.116, 7.988, 19.498], [9.195, 5.256, 16.302], [6.643, 9.899, 15.498], [8.372, 4.416, 23.042], [5.267, 8.358, 17.757], [6.903, 1.041, 21.63], [8.105, 2.897, 19.186], [0.524, 2.768, 19.788], [7.133, 2.855, 23.525], [9.764, 6.149, 23.055], [4.289, 1.043, 21.681], [4.491, 6.131, 23.566], [9.358, 1.793, 15.915], [3.165, 1.239, 23.328], [4.581, 6.323, 16.681], [3.009, 2.1, 16.343], [4.213, 4.406, 15.972], [4.939, 9.712, 20.126], [2.759, 1.076, 11.276], [0.98, 9.621, 17.855], [7.529, 2.053, 14.224], [6.317, 0.444, 13.893], [2.714, 7.514, 14.96], [10.409, 9.175, 16.195], [6.978, 3.698, 14.846], [0.478, 0.47, 12.231], [10.58, 7.585, 18.081], [4.469, 1.006, 14.266], [0.539, 8.785, 13.783], [5.477, 2.714, 19.842], [7.066, 6.78, 14.022], [10.522, 9.76, 19.604], [4.17, 8.062, 15.827], [0.98, 4.399, 13.887], [10.483, 6.58, 15.505], [5.657, 2.93, 16.035], [2.635, 4.601, 14.862], [1.69, 2.563, 18.036], [10.819, 1.253, 17.196]]}, "run_times": ["melt and quench of 2 cells with the learned potential PET-MAD, 64 runs (168 atoms): 2,771 to 4,837 s each on 4 vCPUs (AMD EPYC, Intel Xeon).", "r²SCAN relaxation, 128 runs (168 atoms): 106 to 725 s each on 16 vCPUs (AMD EPYC, Intel Xeon).", "HSE06 single point, 4 runs (168 atoms): 511 to 561 s each on 16 vCPUs (AMD EPYC)."]}